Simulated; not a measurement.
{"material": "A free film of polar orthorhombic (Pca2₁) HfO2 with (010) faces, 4 layers of cations thick, with its lattice free, bare", "series": ["A free film of polar orthorhombic (Pca2₁) HfO2 with (010) faces, 4 layers of cations thick, bare. What changes is the strain.", "A free film of polar orthorhombic (Pca2₁) HfO2 with (010) faces, with its lattice free, bare. What changes is the thickness.", "A free film of HfO2 with faces that come from the fluorite cube's {100}, 4 layers of cations thick, with its lattice free, bare. What changes is the phase and its face.", "A free film of a compound in the phase polar orthorhombic (Pca2₁) with (010) faces, 4 layers of cations thick, with its lattice free, bare. What changes is the compound."], "method": "Plane-wave PAW DFT in VASP 6.6.1, with static nuclei and a 600 eV cutoff, on a neutral periodic film of Hf8O16 with 14 Å of vacuum and a dipole correction. It was cut from the crystal's r²SCAN+rVV10 structure (indexed on a cell of 5.225, 5.015 and 5.038 Å at 90.0°, 90.0° and 90.0°), with a face of 5.038 × 5.225 Å at 90.0°. Energies are on a 2×2 k-mesh that is shifted off Γ. Levels are on a 2×2 one with Γ, which can miss a band's edge, and so are HSE06's energies, as differences from r²SCAN+rVV10's. One-shot HSE06 is HSE06's energy and levels on r²SCAN+rVV10's orbitals, without self-consistency. There is no vibrational energy, substrate or electrode. It began as the film that was found at that lattice with the help of the learned potential PET-MAD, whose search is in its own record, and r²SCAN+rVV10 then relaxed its atoms and its face's cell, with steps from PET-MAD. Areas are those before that, and its bonds are compared with the crystal's with that strain undone. Every atom was free, with no symmetry. The other functionals' values are single points on that structure and on its crystal's. By our own marks, a film keeps its phase if at most a twentieth of its middle layers' bonds break, as few are new, and as vectors they lie within 0.35 Å of the crystal's on average. A bond that moves by over 1.2 Å counts as broken.", "known_errors": ["r²SCAN+rVV10's bare surface energies, as means over Wulff shapes, against 17 measured on oxides, nearly all by calorimetry on powders: 28% off on average (our mark is 25%), and 7 are too large in size; the changes between them are 79% off (mark 50%), and 37 of 49 go the right way. This missed our marks. The measurements disagree too: monoclinic ZrO2 has 3.45 J/m² by its heat of solution (Radha et al., 2009), and 1.93 by that of adsorbing water (Drazin and Castro, 2015).", "r²SCAN+rVV10's shifts of the outer atoms, against 18 from diffraction on TiO2, Al2O3, MgO and ZnO: 64% off on average (our mark is 40%), and 12 are too large in size; 16 of 18 have the right sign. This missed our marks.", "The crystals' ionisation energies in HSE06, one-shot or self-consistent, against 9 from photoemission on oxides and GaN: 7% off on average (our mark is 10%), and 3 are too large in size; the changes between them are 71% off (mark 50%), and 24 of 27 go the right way. This missed our marks.", "A search with twice the effort, from another seed, found a lower form, by over 0.02 J/m², in 0 of 40 bare films that keep their phase. The largest gain was 0.00 J/m², or 0% of their mean surface energy.", "The records give the forms so found, but a film with no such start may have missed as much.", "In PBEsol, Quantum ESPRESSO's energies for each area differ from VASP's by 1.1% on average, in 82 of our bare films.", "On average over the 348 of our bare HfO2 films that had both, one-shot HSE06 differs from self-consistent HSE06 by 0.3% in the energy for each area, +0.05 eV (+0.6%) in the ionisation energy and +0.13 eV (+2.5%) in the gap.", "Another code, our DFT code, with its own PAW files, puts the polar, antipolar and tetragonal crystals' r²SCAN+rVV10 energies over the monoclinic's within 2.1 meV per cation of VASP's, and within 3.5%."], "doubts": ["Some of these results are doubtful; see the notes after them."], "thickness_at_the_crystal's_density_nm": 1.0, "r²SCAN+rVV10_phase": "Of the 44 bonds that its middle has as cut, it has broken 0, and it has made 0 new. As vectors they lie 0.16 Å from the crystal's. The coordination there is 6.8. So it keeps its phase.", "energies": {"about": "The film's energy over that of its crystal, for the area of its two faces, so it's their mean.", "surface_energy_J_per_m2": {"r²SCAN+rVV10": 2.286, "r²SCAN": 2.032, "PBEsol": 1.874, "LDA": 2.104, "one-shot HSE06": 1.884, "HSE06": 1.879, "spread_as_percent_of_the_main_value": 18}, "the_compound's_usual_phase": "monoclinic (P2₁/c)", "the_film's_energy_over_that_phase's_crystal_meV_per_cation": {"r²SCAN+rVV10": 983.6, "r²SCAN": 896.1, "PBEsol": 829.8, "LDA": 912.7, "one-shot HSE06": 845.8, "HSE06": 844.0}, "its_own_crystal's_part_of_that_meV_per_cation": {"r²SCAN+rVV10": 44.8, "r²SCAN": 61.7, "PBEsol": 60.0, "LDA": 48.6, "one-shot HSE06": 71.9, "HSE06": 72.4}}, "r²SCAN+rVV10_stress": {"principal_strains_percent": [1.78, -0.98], "energy_gained_by_freeing_the_lattice_meV_per_cation": 11.1}, "r²SCAN+rVV10_polarisation": {"cations'_mean_shift_against_the_anions_along_x_y_and_the_normal_A": {"in_the_crystal": [-0.287, 0.0, 0.0], "in_the_film's_middle": [-0.3, 0.0, 0.0]}, "about_that_shift": "The film's is the crystal's, plus the mean change in each middle cation's offset from the centre of the 8 anions that are its nearest in the unstrained crystal.", "that_shift_in_the_middle_along_the_crystal's_as_percent_of_it": 104}, "levels_eV": {"the_top's_vacuum_over_the_bottom's": {"r²SCAN+rVV10": 0.0, "r²SCAN": 0.0, "PBEsol": 0.0, "LDA": 0.0, "HSE06": 0.0}, "about_the_edges": "Against the vacuum beside each face. The film's own edges are its last filled and first empty levels, wherever in the film they lie. The crystal's edges are those of the bulk, placed by the mean potential at the middle layers' cations, so they leave out surface states and confinement.", "the_film's_own_edges": {"r²SCAN+rVV10": {"top": {"ionisation_energy": 7.52, "electron_affinity": 3.26}, "bottom": {"ionisation_energy": 7.52, "electron_affinity": 3.26}, "gap": 4.26}, "one-shot HSE06": {"top": {"ionisation_energy": 8.27, "electron_affinity": 2.82}, "bottom": {"ionisation_energy": 8.27, "electron_affinity": 2.82}, "gap": 5.45}, "HSE06": {"top": {"ionisation_energy": 8.24, "electron_affinity": 2.91}, "bottom": {"ionisation_energy": 8.24, "electron_affinity": 2.91}, "gap": 5.33}}, "the_crystal's_edges": {"r²SCAN+rVV10": {"top": {"ionisation_energy": 7.99, "electron_affinity": 2.99}, "bottom": {"ionisation_energy": 7.99, "electron_affinity": 2.98}, "gap": 5.01}, "one-shot HSE06": {"top": {"ionisation_energy": 8.75, "electron_affinity": 2.47}, "bottom": {"ionisation_energy": 8.75, "electron_affinity": 2.47}, "gap": 6.27}, "HSE06": {"top": {"ionisation_energy": 8.75, "electron_affinity": 2.57}, "bottom": {"ionisation_energy": 8.75, "electron_affinity": 2.57}, "gap": 6.18}}}, "r²SCAN+rVV10_structure": {"about": "Coordinations are Hoppe's effective ones, with their weighted bond lengths. An anion's charge is Bader's, with its hydrogens'. A face's anions are those down to 1.2 Å under its outer layer of cations.", "space_group_within_0.05_A": "Pca2_1", "its_cut_leaves_two_like_faces": true, "the_crystal": {"coordination": 6.8, "bond_A": 2.131, "bader_charge_e": 2.66, "anions": ["4 O on 3 cations at 2.10 Å, -1.32 e", "4 O on 4 cations at 2.17 Å, -1.34 e"]}, "layers_of_cations_from_the_top": {"coordination": [5.4, 6.8, 6.8, 5.4], "bond_A": [2.075, 2.134, 2.134, 2.075], "bader_charge_e": [2.57, 2.65, 2.65, 2.57]}, "spacings_between_them_A": [2.236, 2.694, 2.236], "their_changes_from_the_crystal's_percent": [-4.0, 0.3, -4.0], "each_face's_anions_and_any_foreign_ones_inside": {"top": ["2 O on 2 cations at 1.97 Å, -1.23 e", "2 O on 4 cations at 2.21 Å, -1.37 e"], "bottom": ["2 O on 2 cations at 1.97 Å, -1.23 e", "2 O on 4 cations at 2.21 Å, -1.37 e"]}, "cell_A": [[5.128, 0.0, 0.0], [0.0, 5.173, 0.0], [0.0, 0.0, 23.2]], "fractional_positions": {"O": "0.8937 0.6569 0.6976; 0.3936 0.8385 0.6975; 0.9727 0.2289 0.6200; 0.4727 0.2664 0.6200; 0.4859 0.7429 0.5931; 0.9859 0.7524 0.5931; 0.6044 0.1219 0.5177; 0.1044 0.3733 0.5177; 0.1044 0.8733 0.4823; 0.6044 0.6219 0.4823; 0.9858 0.2523 0.4069; 0.4858 0.2428 0.4069; 0.4726 0.7664 0.3800; 0.9726 0.7289 0.3800; 0.3935 0.3385 0.3024; 0.8935 0.1568 0.3024", "Hf": "0.2134 0.5640 0.6544; 0.7134 0.9313 0.6544; 0.2323 0.0441 0.5581; 0.7323 0.4512 0.5581; 0.7323 0.9512 0.4419; 0.2323 0.5441 0.4419; 0.7133 0.4312 0.3456; 0.2133 0.0640 0.3456"}}, "notes_on_the_results": {"doubts": ["It isn't the lowest form, as even at the crystal's own lattice a film that we count as having left this phase lies 0.38 J/m² lower in r²SCAN+rVV10."]}, "run_times": ["a crystal's r²SCAN+rVV10 relaxation in VASP, with steps from PET-MAD, 6 runs (12 atoms): 264 to 519 s each on 8 vCPUs (AMD EPYC).", "a search of the faces with the learned potential PET-MAD, 3 runs (24 atoms): 157 to 330 s each on 16 vCPUs (Intel Xeon).", "a film's r²SCAN+rVV10 relaxation in VASP, with steps from PET-MAD, 6 runs (24 atoms): 215 to 465 s each on 16 vCPUs (AMD EPYC, Intel Xeon).", "relaxations with the learned potential PET-MAD, 5 runs (24 atoms): 18 to 51 s each on 8 vCPUs (AMD EPYC, Intel Xeon).", "a film's single points in VASP, in r²SCAN+rVV10, r²SCAN, PBEsol and the LDA, with Bader's charges by critic2 (24 atoms): 285 s on 16 vCPUs (Intel Xeon).", "a film's one-shot HSE06 single point in VASP, after one in r²SCAN+rVV10 (24 atoms): 176 s on 16 vCPUs (AMD EPYC).", "a film's HSE06 single point in VASP, after one in r²SCAN+rVV10 (24 atoms): 878 s on 16 vCPUs (Intel Xeon).", "a crystal's single points in VASP, in r²SCAN+rVV10, r²SCAN, PBEsol and the LDA, with Bader's charges by critic2, 2 runs (12 atoms): 212 to 257 s each on 8 vCPUs (AMD EPYC).", "a crystal's one-shot HSE06 single point in VASP, after one in r²SCAN+rVV10, 3 runs (12 atoms): 124 to 157 s each on 8 vCPUs (AMD EPYC).", "a crystal's HSE06 single point in VASP, after one in r²SCAN+rVV10 (12 atoms): 361 s on 16 vCPUs (AMD EPYC).", "a crystal's HSE06 single point in VASP, after one in r²SCAN+rVV10, 2 runs (12 atoms): 583 to 599 s each on 32 vCPUs (AMD EPYC).", "a crystal's r²SCAN+rVV10 relaxation in VASP, with steps from PET-MAD, 3 runs (12 to 24 atoms): 415 to 482 s each on 16 vCPUs (AMD EPYC).", "a crystal's single points in VASP, in r²SCAN+rVV10, r²SCAN, PBEsol and the LDA, with Bader's charges by critic2 (12 atoms): 176 s on 16 vCPUs (AMD EPYC)."]}